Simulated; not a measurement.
{"what": "Modifying a surface, as before an etch: added F, on bare ZrN(100)", "coverage": "1 F atom in the cell, which is 1.2 per nm², or 1/8 for each (1×1) cell of the unreconstructed face", "series": "The coverage changes, through 1, 2, 4, 6, 8, 12, 16 and 24 in the cell.", "method": "Plane-wave PAW DFT in our DFT code, with a smooth cutoff centred on 570 eV, a shifted 4×4 mesh, a dipole correction, and Gaussian smearing of 0.2 eV, extrapolated to zero. Slabs and gases were relaxed in r²SCAN+rVV10. RPBE and rev-vdW-DF2 are single points on the r²SCAN+rVV10 structures and lattice, and of those only rev-vdW-DF2 has dispersion. The cell keeps the untreated lattice, so a modified layer can be strained. Energies have no zero-point, thermal or spin–orbit terms, and none is a barrier. Each slab's energy had a search for lower electronic states, spin-polarised ones included. Each gas is the lowest of a few shapes, in each functional's own lowest spin, which needn't be the measured ground state.", "starting_surface": "Zr₃₂N₃₂, over 83.8 Å². The slab was cut from the bulk crystal, with 4 atomic layers. The lowest 2 are held at the bulk's places.", "search": "Basin hopping with short anneals, on the learned potentials PET-MAD-XS and PET-MAD-S (1.6), which have no spin, tried 6,337 structures, with the added atoms on the surface, in its bonds and beneath it. The lowest structures with other added elements were also tried here, first on a learned potential. The surface's own atoms could move, but none was added or lost. A structure didn't count if a molecule had come off, if two like added atoms had bonded, if one lay among the held atoms, or if it stood over 6 Å above the starting top. DFT calculated 2 of them and relaxed 1, with PET-MAD-S choosing the optimiser's steps. DFT ranked them without spin, apart from the few that had a search for lower states. The lowest in this cell needn't be the real surface's form, nor one that it can reach.", "known_errors": "This surface's values haven't been checked against measurements. On elemental metals, r²SCAN+rVV10 overbound 14 measured adatoms by a mean 12% of their bonds (0.41 eV), and RPBE erred by 5%. Against nine measured enthalpies of reactions among main-group gases, the bare electronic energies were off by a mean 2% (0.16 eV) in r²SCAN+rVV10, 8% in RPBE, 5% in rev-vdW-DF2 and 2% in HSE06. Against four of tungsten's fluorides, which also lack spin–orbit coupling, r²SCAN+rVV10 overbound by a mean 7% (0.9 eV). Removal energies haven't been checked against measurements, and aren't etch rates. They can jump by several eV between coverages, with how well the hole heals. Of about 1,600 whose remaining atoms another calculation also reached, a fifth were over 10% lower with the rest in its lowest known form. RPBE's removal energies can be far below the others'. In one test each on Si, TiN and HfO₂, relaxing the slabs in RPBE at its own volume raised them by 1, 5 and 19% (up to 0.65 eV), which closed under a fifth of that difference. A second search, twice as hard and from another seed, ended over 0.05 eV a cell above or below the first in 3 of 78 plain overlayers, and in 33 of 76 rebuilt layers. Those 33 differed by a median 3% of the mean reaction energy (0.04 eV), and four by over 10%. On the same structures and one k-point, VASP differed from our DFT code by a mean 0.7% in both 173 reaction energies (0.01 eV) and 100 removal energies (0.03 eV).", "lowest_structure_in_r²SCAN+rVV10": "The added atoms lie on the surface, and break none of its back bonds.", "reaction_energies_eV (negative is downhill)": [{"reaction": "1/2 F₂(g) → F(surface)", "mean_from_the_starting_surface": {"r²SCAN+rVV10": -5.27, "RPBE": -4.74, "rev-vdW-DF2": -4.92}, "methods_on_its_sign": "they agree"}, {"reaction": "F(g) → F(surface)", "mean_from_the_starting_surface": {"r²SCAN+rVV10": -6.13, "RPBE": -5.72, "rev-vdW-DF2": -6.09}, "methods_on_its_sign": "they agree"}, {"reaction": "HF(g) → F(surface) + 1/2 H₂(g)", "mean_from_the_starting_surface": {"r²SCAN+rVV10": -2.45, "RPBE": -2.04, "rev-vdW-DF2": -2.21}, "methods_on_its_sign": "they agree"}], "taking_off_an_atom": {"about": "The energy to take one atom of the surface into the gas, alone or with ligands from within 5 Å. PET-MAD-S ranked up to 12 unlike atoms that have enough within that reach, mostly with only their own and the nearest others, and DFT relaxed what the easiest of those left behind. That had no further search, so each value is an upper bound on its reaction's energy in this cell. A lone atom was taken from a modified site. Bonds and moves are net changes, since a like atom can drop into the hole. Only these products were tried.", "from_this_surface": [{"leaves_as": "ZrF(g)", "its_unpaired_electrons_in_r²SCAN+rVV10": 3, "energy_eV": {"r²SCAN+rVV10": 8.49, "RPBE": 7.51, "rev-vdW-DF2": 8.66}, "methods_on_the_sign": "they agree", "bonds_cut": {"Zr–N": 5}, "its_ligands": "It had 1 of its 1 ligand already.", "atoms_tried": 2, "largest_move_of_the_rest_Å": 0.14}], "from_the_starting_surface": [{"leaves_as": "Zr(g)", "its_unpaired_electrons_in_r²SCAN+rVV10": 4, "energy_eV": {"r²SCAN+rVV10": 8.88, "RPBE": 8.31, "rev-vdW-DF2": 9.48}, "methods_on_the_sign": "they agree", "bonds_cut": {"Zr–N": 5}, "atoms_tried": 1, "largest_move_of_the_rest_Å": 0.18}]}, "the_modified_layer": {"about": "All in r²SCAN+rVV10, as means over each group. For the surface's own atoms, two numbers are the values before and after the modification. Bonds are judged by distance. A back bond joins two of the starting surface's atoms, other than H and terminal groups, and counts as broken once it's 25% longer or another atom has gone into it. ICOHP (more negative for a stronger covalent bond, and not a bond energy) and the bond order ICOBI come from our DFT code's own, still provisional projection, and compare only between bonds of the same elements. Bader's charges are left out where their basins are in doubt. Löwdin's depend on the projection, and show only trends.", "added_atoms": [{"atoms": "1 F, bonded to 1 Zr", "height_over_those_Å": 1.96, "Bader_charge_e": -0.76, "Löwdin_charge_e": -0.5, "F–Zr": {"length_Å": 1.963, "ICOHP_eV": -6.12, "ICOBI": 0.74}}], "lowest_and_highest_added_atom_over_the_starting_top_Å": [2.09, 2.09], "mean_distance_to_the_nearest_like_added_atom_Å": {"F": 9.15}, "the_surface's_atoms": [{"atoms": "1 Zr, bonded to 1 F of the added atoms", "rise_Å": 0.28, "Bader_charge_e": [1.99, 2.33], "change_of_Löwdin_charge_e": 0.29, "back_bonds_an_atom": {"before": 5.0, "kept": 5.0}, "kept_back_bonds": {"to": "N", "length_Å": [2.268, 2.319], "ICOHP_eV": [-3.69, -3.27], "ICOBI": [0.581, 0.494]}}], "broken_back_bonds_in_the_cell": 0}, "levels_eV": {"work_function_before_and_after": {"r²SCAN+rVV10": [2.29, 3.0], "RPBE": [2.13, 2.88], "rev-vdW-DF2": [2.72, 3.39]}, "its_change": {"r²SCAN+rVV10": 0.71, "RPBE": 0.76, "rev-vdW-DF2": 0.67}}, "other_structures": {"others_that_r²SCAN+rVV10_relaxed_to_within_0.01_to_0.2_eV_a_cell": 0}, "structure": {"about": "Relaxed in r²SCAN+rVV10, in Cartesian Å, and without its 32 deepest atoms.", "cell": [[9.154, 0.0, 0.0], [0.0, 9.154, 0.0], [0.0, 0.0, 26.0]], "added": ["F 0.00 4.58 11.01"], "others": ["Zr 0.00 4.58 9.05", "N 4.58 2.29 8.92", "N 6.87 0.00 8.92", "N 4.58 6.86 8.92", "N 2.28 0.00 8.92", "N 2.29 4.58 8.86", "N 0.00 2.29 8.86", "N 0.00 6.87 8.86", "N 6.86 4.58 8.86", "Zr 4.58 0.00 8.77", "Zr 9.15 0.00 8.77", "Zr 4.58 4.58 8.77", "Zr 2.30 6.88 8.77", "Zr 2.30 2.28 8.77", "Zr 6.86 6.87 8.77", "Zr 6.86 2.28 8.77", "N 0.00 4.58 6.65", "N 0.00 0.00 6.62", "N 4.58 4.58 6.62", "N 2.29 6.86 6.61", "N 2.29 2.29 6.61", "N 6.87 6.86 6.61", "N 6.87 2.29 6.61", "N 4.58 0.00 6.60", "Zr 6.87 0.00 6.57", "Zr 4.58 2.29 6.57", "Zr 4.58 6.86 6.57", "Zr 2.29 0.00 6.57", "Zr 6.89 4.58 6.56", "Zr 0.00 6.84 6.56", "Zr 0.00 2.31 6.56", "Zr 2.26 4.58 6.56"]}, "run_times": ["r²SCAN+rVV10 relaxation of the starting surface in our DFT code, with other functionals' single points (64 atoms): 1,320 s on 16 vCPUs (AMD EPYC).", "r²SCAN+rVV10 relaxations of a gas in our DFT code, with other functionals' single points, 6 runs (1 to 2 atoms): 29 to 2,226 s each on 8 vCPUs (AMD EPYC, Intel Xeon).", "relaxations with the treatment undone, on the learned potential PET-MAD-S (1.6): 21 s on 32 vCPUs (AMD EPYC 9755).", "r²SCAN+rVV10 relaxations of the surfaces that products leave behind, in our DFT code, with other functionals' single points, 2 runs (63 atoms): 654 to 931 s each on 32 vCPUs (Intel Xeon, Intel Xeon 6975P-C).", "basin hopping on the learned potentials PET-MAD-XS and PET-MAD-S (1.6), 2 runs (65 atoms): 424 to 832 s each on 16 vCPUs (AMD EPYC, Intel Xeon).", "r²SCAN+rVV10 relaxations of a coverage's candidates in our DFT code, with other functionals' single points (65 atoms): 672 s on 32 vCPUs (AMD EPYC).", "relaxations with a learned potential, and not DFT (65 atoms): 1 s on one shared H100.", "a look for atoms to remove, on the learned potential PET-MAD-S (1.6): 15 s on 32 vCPUs (AMD EPYC 9755)."]}